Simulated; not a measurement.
{"formula": "Sr2Mg3Pd4", "space_group": "Cmce", "property": "orbital make-up of the electronic states", "method": {"name": "r²SCAN, with Löwdin's projections of the states", "program": "our DFT code", "known_error": "In our tests on 61 crystals, our DFT code and VASP agreed within 0.05 eV on a centre and 1 point on a share nine times in ten, but another choice of orbitals often changes a share by 10 to 60% of itself, and typically moves a centre by 0.1 eV, or by 0.3 for an early metal's d and 0.7 for a metal's p."}, "notes": ["Our DFT code projects the states on free atoms' orbitals, made orthogonal by Löwdin's method, and our own script averages over energy, so counts and shares are approximate.", "A shell's centre is the mean energy of the middle 80% of its filled states, over all its element's atoms, and its marks are the means around their 10% and 90% points. Its count includes its share of the bonds, so a formally empty shell has one too.", "Energies are from the Fermi level, and states are counted down to −12 eV. A shell may have gaps between its marks, so its centre is a mean and needn't be a level. Weight in a distant band can pull a mark far out, and the centre too.", "Densities of states are of both spins, and are converged to about 5%, except beside narrow peaks and in dips. Those at the Fermi level are averaged over about 0.1 eV, so beside a steep edge they take in its tail.", "The empty d shell of Sr is projected on for the shares, and not for the counts.", "The d shell of Sr is wide enough to take in part of the neighbours' states, so its weight at the Fermi level can be too high."], "caution": "Some of these results are doubtful; see the notes after them.", "values": {"filled_shells": {"Pd 4d": {"electrons_per_atom": 9.7, "centre_eV": -2.9, "lower_mark_eV": -3.8, "upper_mark_eV": -2.0}}, "states_at_the_fermi_level_per_eV_per_atom": 0.33, "mean_states_per_eV_per_atom_in_ranges_from_the_fermi_level": {"−1.5 to 0 eV": 0.31, "−0.3 to 0 eV": 0.34, "0 to 0.3 eV": 0.27, "0 to 1.5 eV": 0.44}, "shares_at_the_fermi_level_percent": {"Sr 4d": 29, "Pd 4d": 13, "the rest": 57}, "states_at_the_fermi_level_per_eV_per_atom_of_its_element": {"Sr 4d": 0.43, "Pd 4d": 0.1}}, "structure": {"cell": {"a": 6.029, "b": 16.591, "c": 7.585}, "sites": [["Sr", "8f", 0, 0.1044, 0.4145], ["Mg", "4a", 0, 0, 0], ["Mg", "8e", 0.25, 0.2712, 0.25], ["Pd", "8e", 0.25, 0.4323, 0.25], ["Pd", "8f", 0, 0.1707, 0.016]], "relaxed_in": "r²SCAN", "starting_structure": "a calculated one from the Alexandria database"}, "ground_state": {"method": "r²SCAN", "program": "our DFT code", "energy_above_hull_meV_per_atom": 63, "magnetic_order": "none"}, "notes_on_the_results": {"notes": ["Within 1.5 eV of the Fermi level the density of states, per eV and atom and averaged over about 0.1 eV, is highest (0.51) at +0.95 eV. Within 1.5 eV of the Fermi level it is lowest (0.21) at −0.95 eV.", "The rest of the states lies in shells that aren't named, such as most elements' outer s, or in no orbital, as between the atoms. At the Fermi level it is so large that the named shells are a poor description. Most metals' empty p shells aren't projected on, so their neighbours' counts and shares take in part of that weight."]}, "run_times": {"this_property": ["Our DFT code, r²SCAN single point with density of states, 2 runs (18 atoms, 245 k-points, 1,296-point k-mesh for the density of states): 97 s to 1.7 min each on 16 vCPUs (Intel Xeon).", "Of these, the runs added for the analysis of the shells (methods run: r²SCAN) used 27 vCPU-minutes.", "Of these, the runs added for the analysis of the Fermi level (methods run: r²SCAN) used 26 vCPU-minutes.", "A calculation may also rest on runs that weren't added for it."]}}